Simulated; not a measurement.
{"formula": "ZnGa2Se4", "space_group": "I-4", "property": "band gap under pressure", "method": {"name": "r²SCAN, from cells of slightly less and more volume with the shape and atoms relaxed, at 0 K", "program": "dft", "known_error": "In our tests of r²SCAN on nine mostly stiff crystals without moments, the gap's dE/d ln V was on average 1.0 eV from the measured one and its dE/dP 7 meV per GPa, though a soft crystal's error per GPa can be many times that."}, "notes": ["The remaining notes are on the crystal's structure and ground state.", "The gap in r²SCAN is typically 20 to 30% too narrow, by our tests."], "structure": {"cell": {"a": 5.569, "c": 10.929}, "sites": [["Zn", "2a", 0, 0, 0], ["Ga", "2b", 0, 0, 0.5], ["Ga", "2c", 0, 0.5, 0.25], ["Se", "8g", 0.2362, 0.257, 0.6322]], "relaxed_in": "r²SCAN", "starting_structure": "a calculated one from the Materials Project"}, "values": {"gap_slope_with_pressure_meV_per_GPa": 69.9, "gap_slope_with_log_volume_eV": -3.1, "least_direct_gap_slope_with_log_volume_eV": -3.1, "hydrostatic_bulk_modulus_GPa": 44.3}, "measured": ["Measured on ZnGa2Se4 (defect stannite, I-42m): bulk modulus 47 GPa (powder, 300 K, high-pressure X-ray diffraction)."], "ground_state": {"method": "r²SCAN", "program": "dft", "energy_above_hull_meV_per_atom": 0, "band_gap_eV": 2.04, "magnetic_order": "none"}, "notes_on_the_results": {"notes": ["With 2% less and more volume (steps of 0.02 in ln V), and the shape and atoms relaxed, the pressure changes by +0.93 and −0.85 GPa, which is a bulk modulus of 44.3 GPa. Each 1% of volume changes a by 0.36% and c by 0.27%.", "The r²SCAN gap changes by +61 meV when squeezed and by −63 meV when stretched, so dE/d ln V is −3.10 eV and dE/dP is 69.9 meV per GPa.", "The gap stays direct, so the least direct gap has nearly the same slope."]}, "run_times": {"this_property": ["r²SCAN relaxation in a fixed cell, 5 runs (7 atoms, 245 k-points): from 5 s (1 step) to 15 s (4 steps) on 16 vCPUs (AMD EPYC), summing to 48 s.", "r²SCAN single point with band energies, 3 runs (7 atoms, 4×4×4 k-mesh): from 8 s (bands at 24 k-points) to 11 s (bands at 44 k-points) on 4 vCPUs (AMD EPYC), summing to 28 s.", "Together these used 15 vCPU-minutes."]}}